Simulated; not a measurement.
{"formula": "Ta", "space_group": "Im-3m", "property": "sound speeds, the Debye temperature, and rough estimates of the thermal conductivity", "method": {"name": "Christoffel's equation for sound, starting from the crystal as relaxed in r²SCAN", "program": "dft", "run_in": "r²SCAN", "by_quantity": ["Debye temperature, longitudinal speed of sound, transverse speed of sound: r²SCAN, from the elastic constants"], "in_general": "The elastic constants, from strained cells in the ground state's own method, give the speeds and the Debye temperature. Cahill's model gives the conductivity of a glass, and Slack's formula a rough one for the crystal, with no scattering calculated and the anharmonicity guessed from Poisson's ratio. In our test on 51 measured crystals, with r²SCAN's elastic constants, Slack's was typically off by a factor of 2.6, either way. The ground state's own program gives the stresses. Our own scripts fit the elastic constants to them, and apply the published formulas."}, "structure": {"cell": {"a": 3.305}, "sites": [["Ta", "2a", 0, 0, 0]], "relaxed_in": "r²SCAN", "starting_structure": "a measured one from the Crystallography Open Database"}, "values": {"longitudinal_sound_speed_of_a_polycrystal_in_km/s": 4.19, "shear_sound_speed_of_a_polycrystal_in_km/s": 2.0, "Debye_mean_of_the_sound_speeds_in_km/s": 2.24, "highest_sound_speed_in_any_direction_in_km/s": 4.29, "lowest_sound_speed_in_any_direction_in_km/s": 1.79, "acoustic_impedance_of_a_polycrystal_in_MRayl": 69.8, "Debye_temperature_from_the_elastic_constants_in_K": 255, "least_lattice_thermal_conductivity_at_300_K_by_Cahill's_model_in_W/(m_K)": 0.62, "lattice_thermal_conductivity_at_300_K_by_Slack's_formula_in_W/(m_K)": null}, "notes_on_the_results": {"notes": ["Sound, from the elastic constants by the DFT code's r²SCAN: in a polycrystal 4.19 km/s lengthwise and 2.00 in shear, from a bulk modulus of 204 GPa, a shear modulus of 66.4 GPa and a density of 16.65 g/cm³. Its acoustic impedance is 69.8 MRayl.", "The three waves' speeds in km/s are 4.07, 2.15 and 2.15 along a. Over all directions they range from 1.79 to 4.29.", "Debye temperature: 255 K, from a mean speed of 2.24 km/s, which is over the single crystal's directions and weights the slowest waves most.", "Cahill's model gives 0.62 W/(m K) at 300 K for the conductivity that its lattice would have as a glass, which is roughly the least that it could have.", "In r²SCAN it is a metal, whose electrons carry and scatter heat, so Slack's estimate is left out."]}, "run_times": {"this_calculation": ["r²SCAN relaxation in a fixed cell for the elastic constants, 2 runs (1 atom, 28×28×28 k-mesh, 1 step): 14 to 15 s each on 16 vCPUs (AMD EPYC)."]}}